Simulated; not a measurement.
{"formula": "SmOs4B4", "space_group": "P4_2/n", "property": "relaxed structure and formation energy", "method": {"name": "r²SCAN", "program": "our DFT code", "known_error": "On compounds of trivalent lanthanides with 4f in the core in our tests, it missed measured volumes by 1.5% and five formation enthalpies by 0.1 eV per atom on average. Its competing phases and elements may have used one too. Put on one zero, their energies agreed within 0.13 meV per atom in nine of ten, but about one magnetic run in fifty ended in another state."}, "notes": ["A learned potential took the relaxation's first steps, and DFT finished it. No distortion of lower symmetry was looked for, except any that an order of spins or orbitals brings, so the crystal may be unstable against one.", "The values with spin–orbit coupling rest on a further run, with no atom moved. All the others leave it out. In our tests on six compounds, our DFT code and VASP differed by 0.01 eV per atom on average in the coupling's effect on the formation energy. The coupling's change in the states at the Fermi level is from a coarse mesh of k-points, which in our tests left it up to 0.06 per eV per atom off.", "The hull is built from a list of measured and predicted phases of these elements, in the same method. Most of those were relaxed by a learned potential and then loosely by DFT, which in a few left the potential's cell as it was.", "The states at the Fermi level are averaged over about 0.1 eV.", "Our list of phases has no other structure of this formula, so none was compared.", "Sm is calculated as trivalent, with its 4f electrons held in the core, so their moment and levels are left out. Its PAW file is pslibrary's, regenerated with an added f projector that was set by agreement with VASP.", "Holding 4f in the core leaves false steps in formation energy from one lanthanide to the next. The energy above the hull mostly cancels these steps. A frozen 4f shell overstates the lanthanides' contraction. In our r²SCAN tests against measured cells, insulators' volumes were typically 2% too large with Pr or Nd and 1 to 2% too small with Dy to Tm, against 0.5% too large with Y, La or Lu.", "Its values with spin–orbit coupling are our DFT code's without it, plus the changes that VASP finds in r²SCAN, since our DFT code can't add it with our PAW files that hold 4f electrons in the core."], "structure": {"origin_choice": 2, "cell": {"a": 7.559, "c": 3.991}, "sites": [["Sm", "2a", 0.25, 0.25, 0.25], ["Os", "8g", 0.1042, 0.6432, 0.1372], ["B", "8g", 0.0312, 0.914, 0.1391]], "relaxed_in": "r²SCAN", "before_relaxation": {"source": "a calculated one from the Materials Project", "space_group": "P4_2/n", "origin_choice": 2, "cell": {"a": 7.594, "c": 4.019}, "sites": [["Sm", "2a", 0.25, 0.25, 0.25], ["Os", "8g", 0.104, 0.6429, 0.1369], ["B", "8g", 0.0329, 0.915, 0.1379]]}}, "values": {"formation_energy_eV_per_atom": -0.439, "energy_above_hull_meV_per_atom": 0, "band_gap_eV": 0.0, "states_at_fermi_level_per_eV_per_atom": 0.73, "unenhanced_sommerfeld_coefficient_mJ_per_K2_per_mol_of_atoms": 1.73, "density_g_per_cm3": 13.9, "volume_Å3_per_atom": 12.67, "magnetic_order_without_4f_moments": "none", "formation_energy_with_spin_orbit_eV_per_atom": -0.429, "band_gap_with_spin_orbit_eV": 0.0, "states_at_fermi_level_with_spin_orbit_per_eV_per_atom": 0.68, "dimensions_of_bonding": 3, "is_polar": false, "nearest_neighbours_Å": {"B–B": 1.77, "Os–B": 2.12, "Sm–B": 2.91}, "neighbours": {"Sm": "12 B (4 at 2.91, 4 at 3.06 and 4 at 3.46 Å) and 8 Os at 3.20 Å", "Os": "4 B at 2.12 to 2.18 Å, 6 Os (1 at 2.73, 4 at 2.78 and 1 at 2.89 Å) and 2 Sm at 3.20 Å [1 more B at 2.79 Å]", "B": "1 B at 1.77 Å, 4 Os at 2.12 to 2.18 Å and 3 Sm (1 at 2.91, 1 at 3.06 and 1 at 3.46 Å)"}, "shortest_distances_of_other_pairs_Å": {"Sm–Sm": 3.99}, "lowest_mixture_of_other_formulas": [{"formula": "SmOs2B2", "space_group": "Fddd", "share_of_atoms": 0.556, "formation_energy_eV_per_atom": -0.531, "structure_is_from": "the Materials Project"}, {"formula": "OsB", "space_group": "P-6m2", "share_of_atoms": 0.444, "formation_energy_eV_per_atom": -0.264, "structure_is_from": "the Materials Project"}], "energy_above_that_mixture_meV_per_atom": -27}, "notes_on_the_results": {"notes": ["The formation energy is relative to rhombohedral Sm, hcp Os and α-rhombohedral B.", "The relaxed crystal is itself among the listed phases, one from the Materials Project, and the Materials Project or the COD lists a sample in its space group.", "No lower state came from starting with parallel or opposed spins."]}, "run_times": {"relaxation_and_ground_state": ["The learned potential PET-OMat, first guess at the structure, which DFT may not use (18 atoms): 12 s on 4 vCPUs (Intel Xeon).", "Our DFT code, r²SCAN single point, 3 runs (18 atoms): from 19 s (54 k-points, spin-polarised) to 23 s (192 k-points, light settings) on 4 vCPUs (AMD EPYC), summing to 61 s.", "Our DFT code, r²SCAN single point, 10 runs: from 9 s (18 atoms, 160 k-points, spin-polarised, light settings) to 28 s (36 atoms, 96 k-points, spin-polarised, light settings) on 16 vCPUs (AMD EPYC), summing to 2.8 min.", "Our DFT code, r²SCAN relaxation (18 atoms, 160 k-points, 5 steps): 15 s on 16 vCPUs (AMD EPYC).", "Our DFT code, r²SCAN single point with band energies (18 atoms, 192 k-points, bands at 131 k-points): 15 s on 16 vCPUs (AMD EPYC)."]}}